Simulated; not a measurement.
{"formula": "YRhGe2", "space_group": "Immm", "property": "relaxed structure and formation energy", "method": {"name": "r²SCAN", "program": "dft", "known_error": "On alloys and other crystals with few anions or none in our tests, it missed measured formation enthalpies by 0.05 eV per atom and volumes by 1.5% on average. Its competing phases and elements may have used one too. Put on one zero, their energies agreed within 0.13 meV per atom in nine of ten, but about one magnetic run in fifty ended in another state."}, "notes": ["A learned potential took the relaxation's first steps, and DFT finished it. No distortion of lower symmetry was looked for, except any that an order of spins or orbitals brings, so the crystal may be unstable against one.", "The hull is built from a list of measured and predicted phases of these elements, in the same method. Most of those were relaxed by a learned potential and then loosely by DFT, which in a few left the potential's cell as it was.", "In our tests the cohesive energies of 22 transition metals missed by 0.4 eV per atom on average, and a compound carries its elements' errors in proportion.", "The states at the Fermi level are averaged over about 0.1 eV.", "A label such as Y1 counts that element's sites, in the structure's order.", "The formation energy is relative to hcp Y (ferromagnetic in r²SCAN, unlike the real metal; the moments lower it by about 40 meV per atom), fcc Rh and diamond Ge."], "caution": "Some of these results are doubtful; see the notes after them.", "values": {"formation_energy_eV_per_atom": -0.896, "energy_above_hull_meV_per_atom": 0, "cohesive_energy_eV_per_atom": 5.23, "band_gap_eV": 0.0, "states_at_fermi_level_per_eV_per_atom": 0.25, "unenhanced_sommerfeld_coefficient_mJ_per_K2_per_mol_of_atoms": 0.59, "density_g_per_cm3": 7.44, "volume_Å3_per_atom": 18.81, "magnetic_order": "none", "dimensions_of_bonding": 3, "is_polar": false, "nearest_neighbours_Å": {"Rh–Ge": 2.44, "Ge–Ge": 2.46, "Y–Ge": 2.96, "Y–Rh": 3.17}, "neighbours": {"Y1": "4 Rh at 3.17 Å and 10 Ge (4 at 3.23, 2 at 3.30 and 4 at 3.40 Å)", "Y2": "9 Ge (6 at 2.96, 2 at 3.07 and 1 at 3.43 Å) and 6 Rh (2 at 3.21 and 4 at 3.23 Å)", "Rh": "5 Ge at 2.44 to 2.62 Å and 5 Y (2 at 3.17, 1 at 3.21 and 2 at 3.23 Å)", "Ge1": "2 Rh at 2.45 Å, 1 Ge at 2.50 Å and 5 Y (4 at 3.40 and 1 at 3.43 Å) [4 more Ge at 3.17 Å]", "Ge2": "1 Ge at 2.46 Å, 2 Rh at 2.49 Å and 6 Y (2 at 2.96 and 4 at 3.23 Å)", "Ge3": "3 Rh (2 at 2.44 and 1 at 2.62 Å), 1 Ge at 2.72 Å and 4 Y (2 at 2.96, 1 at 3.07 and 1 at 3.30 Å) [4 more Ge at 3.17 to 3.19 Å]"}, "shortest_distances_of_other_pairs_Å": {"Y–Y": 3.89, "Rh–Rh": 3.92}, "lowest_mixture_of_other_formulas": [{"formula": "Y5Rh4Ge10", "space_group": "P4/mbm", "share_of_atoms": 0.792, "formation_energy_eV_per_atom": -0.863, "structure_is_from": "the Materials Project"}, {"formula": "YRh2Ge2", "space_group": "I4/mmm", "share_of_atoms": 0.208, "formation_energy_eV_per_atom": -0.955, "structure_is_from": "the Materials Project"}], "energy_above_that_mixture_meV_per_atom": -13}, "structure": {"cell": {"a": 4.271, "b": 8.854, "c": 15.916}, "sites": [["Y", "4g", 0, 0.2364, 0], ["Y", "4i", 0, 0, 0.206], ["Rh", "8l", 0, 0.2481, 0.3534], ["Ge", "4i", 0, 0, 0.4214], ["Ge", "4j", 0.5, 0, 0.0773], ["Ge", "8l", 0, 0.3464, 0.1983]], "relaxed_in": "r²SCAN", "before_relaxation": {"source": "a calculated one from the Open Quantum Materials Database", "space_group": "Immm", "cell": {"a": 4.308, "b": 8.933, "c": 15.956}, "sites": [["Y", "4g", 0, 0.2313, 0], ["Y", "4i", 0, 0, 0.2061], ["Rh", "8l", 0, 0.2487, 0.3532], ["Ge", "4i", 0, 0, 0.4206], ["Ge", "4j", 0.5, 0, 0.0781], ["Ge", "8l", 0, 0.3471, 0.1974]]}}, "notes_on_the_results": {"notes": ["Learned potentials relaxed some other structures of this formula and put them higher, and DFT didn't calculate them, so one may still be lower. The nearest is in space group Cmcm, and is estimated to lie about 55 meV per atom higher.", "The relaxed crystal is itself among the listed phases, one built by analogy with a form of YIrGe₂.", "No lower state came from starting with parallel spins.", "Its electrons could fill whole bands, but these overlap the next by at least 1.84 eV."]}, "run_times": {"relaxation_and_ground_state": ["r²SCAN single point, 2 runs (16 atoms): 16 s (120 k-points, light settings) and 23 s (40 k-points, spin-polarised) on 4 vCPUs (AMD EPYC).", "r²SCAN single point, 3 runs (16 atoms): from 8 s (120 k-points, spin-polarised, light settings) to 13 s (288 k-points) on 16 vCPUs (AMD EPYC), summing to 31 s.", "r²SCAN relaxation, 2 runs (16 atoms): 18 s (288 k-points, 4 steps) and 19 s (135 k-points, 6 steps) on 16 vCPUs (AMD EPYC).", "r²SCAN single point with band energies (16 atoms, 160 k-points, bands at 176 k-points): 20 s on 16 vCPUs (AMD EPYC).", "Together these used 26 vCPU-minutes."]}}